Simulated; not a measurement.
{"formula": "RbPb2PuBr8", "space_group": "P2/m", "property": "electric field gradients and quadrupole couplings", "method": {"name": "r²SCAN+U (U = 1 eV on Pu)", "program": "dft", "known_error": "In our tests on 74 crystals, none a known magnet or with a U, 83 quadrupole couplings lay typically 10% from the measured ones, but small ones can be far off, and in four salts with nearly degenerate d orbitals Fe's Mössbauer splittings were mostly 1.6 to 3 times too large."}, "notes": ["The gradients are for atoms at rest. Vzz is the tensor's principal value of largest size. A coupling is the size of eQVzz/h, for the isotope's tabulated quadrupole moment Q (Stone, IAEA, INDC(NDS)-0833, 2021). A site's number counts its element's sites in the structure's order.", "Spin–orbit coupling is left out, which can move the gradients at and beside Pb and Pu. In our tests it moved some heavy elements' by next to nothing, and Bi's in Bi₂Se₃ by over half.", "We haven't compared a gradient at Pb with measurement, so the known error doesn't cover it.", "The gradients are those of the magnetic state, whose order, uneven filling of the orbitals or slight distortion can give a site a gradient or an asymmetry that the structure's symmetry forbids. Where it makes a site's atoms differ, the largest is given. An NQR line leaves out the hyperfine field of that order, which would split it.", "The remaining notes are on the crystal's structure and ground state.", "Without spin–orbit coupling, the gap in r²SCAN+U of a compound of Pb, Bi or Po can be far wider than the real one, as it is in PbTe and Bi₂Te₃.", "With spin–orbit coupling a gap in r²SCAN+U is usually too narrow, so it needn't be nearer the real one than the gap without.", "r²SCAN+U can choose the wrong magnetic order, or give one to a crystal that really has none."], "caution": "Some of these results are doubtful; see the notes after them.", "structure": {"cell": {"a": 6.951, "b": 9.299, "c": 7.207, "beta": 90.96}, "sites": [["Rb", "1a", 0, 0, 0], ["Pb", "2l", 0.5, 0.2484, 0.5], ["Pu", "1b", 0, 0.5, 0], ["Br", "2m", 0.265, 0, 0.6189], ["Br", "2n", 0.2408, 0.5, 0.668], ["Br", "4o", 0.2528, 0.2833, 0.1504]], "relaxed_in": "r²SCAN+U (U = 1 eV on Pu)", "starting_structure": "a calculated one from the Alexandria database"}, "values": {"sites": {"Rb": {"Vzz_1e21_V_per_m2": 1.43, "asymmetry": 0.72, "isotope": "87Rb", "quadrupole_coupling_size_MHz": 4.6, "highest_NQR_line_MHz": 2.49}, "Pb": {"Vzz_1e21_V_per_m2": -8.76, "asymmetry": 0.62}, "Pu": {"Vzz_1e21_V_per_m2": null}, "Br1": {"Vzz_1e21_V_per_m2": 14.5, "asymmetry": 0.98, "isotope": "79Br", "quadrupole_coupling_size_MHz": 108, "highest_NQR_line_MHz": 62.3}, "Br2": {"Vzz_1e21_V_per_m2": -14.4, "asymmetry": 0.48, "Vzz_axis": "at 80° to its shortest bond (to Pu)", "isotope": "79Br", "quadrupole_coupling_size_MHz": 107, "highest_NQR_line_MHz": 55.7}, "Br3": {"Vzz_1e21_V_per_m2": 16.1, "asymmetry": 0.43, "Vzz_axis": "at 25° to its shortest bond (to Pu)", "isotope": "79Br", "quadrupole_coupling_size_MHz": 120, "highest_NQR_line_MHz": 61.9}}}, "ground_state": {"method": "r²SCAN+U", "program": "dft", "energy_above_hull_meV_per_atom": 46, "magnetic_order": "ferromagnetic", "kind_of_order_is_decided_in_this_method": false}, "notes_on_the_results": {"notes": ["In 10²¹ V/m², Vzz comes out as +11.7 (asymmetry 0.76) at Pu. That isn't given as a value, since the f shell may be partly filled, and this calculation can't be relied on for which of its orbitals are filled.", "By Löwdin's projections, Br1's p orbital along the axis of Vzz holds 1.72 electrons, and the two across it 1.88 each on average; Br2's p orbital along the axis of Vzz holds 1.89 electrons, and the two across it 1.76 each on average; Br3's p orbital along the axis of Vzz holds 1.70 electrons, and the two across it 1.87 each on average. These counts move charge from anions to cations, so they compare only between sites with like neighbours, and to about 0.03 electron. In our tests an imbalance of under 0.2 electron followed the gradient poorly.", "Where the asymmetry is near 1, Vzz's sign and axis say little.", "The remaining notes are on the crystal's structure and ground state.", "The ground state's moments on plutonium are the spins alone, without the orbital moments that spin–orbit coupling brings. The real moments on plutonium, and their order, may be quite different, or they may vanish.", "The magnetic order is undecided, since the lowest states are too close to rank with confidence.", "The electrons with a U may settle in several states, and this is the lowest that a search found in this cell."]}, "run_times": {"this_property": ["r²SCAN+U single point with electric field gradients (12 atoms, 80 k-points, spin-polarised): 60 s on 16 vCPUs (Intel Xeon).", "r²SCAN+U single point (12 atoms, 80 k-points, spin-polarised): 48 s on 16 vCPUs (Intel Xeon).", "Together these used 29 vCPU-minutes."]}}